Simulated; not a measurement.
{"formula": "Ti3Rh2Pd3", "space_group": "P-62m", "property": "orbital make-up of the electronic states", "method": {"name": "r²SCAN, with Löwdin's projections of the states", "program": "our DFT code", "known_error": "In our tests on 61 crystals, our DFT code and VASP agreed within 0.05 eV on a centre and 1 point on a share nine times in ten, but another choice of orbitals often changes a share by 10 to 60% of itself, and typically moves a centre by 0.1 eV, or by 0.3 for an early metal's d and 0.7 for a metal's p."}, "notes": ["Our DFT code projects the states on free atoms' orbitals, made orthogonal by Löwdin's method, and our own script averages over energy, so counts and shares are approximate.", "A shell's centre is the mean energy of the middle 80% of its filled states, over all its element's atoms, and its marks are the means around their 10% and 90% points. Its count includes its share of the bonds, so a formally empty shell has one too.", "Energies are from the Fermi level, and states are counted down to −12 eV, or −17 for Ti 3d. A shell may have gaps between its marks, so its centre is a mean and needn't be a level. Weight in a distant band can pull a mark far out, and the centre too.", "Densities of states are of both spins, and are converged to about 5%, except beside narrow peaks and in dips. Those at the Fermi level are averaged over about 0.1 eV, so beside a steep edge they take in its tail.", "The rest of the states lies in shells that aren't named, such as most elements' outer s, or in no orbital, as between the atoms. Most metals' empty p shells aren't projected on, so their neighbours' counts and shares take in part of that weight."], "values": {"filled_shells": {"Ti 3d": {"electrons_per_atom": 2.7, "centre_eV": -2.37, "lower_mark_eV": -4.8, "upper_mark_eV": -0.3}, "Rh 4d": {"electrons_per_atom": 8.3, "centre_eV": -3.22, "lower_mark_eV": -4.8, "upper_mark_eV": -1.5}, "Pd 4d": {"electrons_per_atom": 9.3, "centre_eV": -3.18, "lower_mark_eV": -4.8, "upper_mark_eV": -1.5}}, "states_at_the_fermi_level_per_eV_per_atom": 0.87, "mean_states_per_eV_per_atom_in_ranges_from_the_fermi_level": {"−1.5 to 0 eV": 0.71, "−0.3 to 0 eV": 0.8, "0 to 0.3 eV": 0.63, "0 to 1.5 eV": 0.92}, "shares_at_the_fermi_level_percent": {"Ti 3d": 60, "Pd 4d": 12, "Rh 4d": 8, "the rest": 20}, "states_at_the_fermi_level_per_eV_per_atom_of_its_element": {"Ti 3d": 1.39, "Rh 4d": 0.29, "Pd 4d": 0.27}}, "structure": {"cell": {"a": 6.935, "c": 2.921}, "sites": [["Ti", "3f", 0.3992, 0, 0], ["Rh", "2d", "1/3", "2/3", 0.5], ["Pd", "3g", 0.7712, 0, 0.5]], "relaxed_in": "r²SCAN", "starting_structure": "a calculated one from the Alexandria database"}, "ground_state": {"method": "r²SCAN", "program": "our DFT code", "energy_above_hull_meV_per_atom": 73, "magnetic_order": "none"}, "notes_on_the_results": {"notes": ["Within 1.5 eV of the Fermi level the density of states, per eV and atom and averaged over about 0.1 eV, is highest (1.54) at +1.35 eV. Within 1.5 eV of the Fermi level it is lowest (0.42) at +0.30 eV."]}, "run_times": {"this_property": ["Our DFT code, r²SCAN single point with density of states (8 atoms, 432 k-points, 2,662-point k-mesh for the density of states): 86 s on 4 vCPUs (AMD EPYC)."]}}